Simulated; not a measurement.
{"step": "AlH(hfac)* → AlH* + hfac*", "abbreviations": {"hfac": "hexafluoroacetylacetonate, C5HO2F6"}, "face": "θ-CuAl₂(101)", "about": "Part of a network of reactions for the thermal atomic layer deposition of CuAl2 on itself. The slab was cut from the crystal at rev-vdW-DF2's lattice (a = 6.044, c = 4.870 Å), and is 6.3 Å thick, with its lowest 42% of atoms held and Al and Cu outermost. In rev-vdW-DF2 its surface energy is 20% above that of the lowest face that was tried, (001), at chemical potentials midway between those of the film's equilibria with its two neighbouring solids. In rev-vdW-DF2's tests of this slab with Cl, CO and an adatom, a finer k-mesh than the energies' moved an energy of adsorption by up to 0.03 eV (2.5%), a wider cell (where the site was the same) by 0.01 eV (1.1%), and more held layers by 0.11 eV (10.4%), where the percentages are of those energies' mean size. By rev-vdW-DF2's static energies this ending would take up more Al even at the film's Al-poor limit, so a lone fragment here binds to a face that would probably be partly covered. The film is taken to be this form of the crystal, though it may grow in another, or be amorphous.", "method": "Plane-wave PAW DFT in our DFT code. rev-vdW-DF2 made the structures and vibrations, from starts that learned potentials proposed, and r²SCAN+rVV10, optB88-vdW and RPBE are single points on those structures. optB88-vdW is close kin to rev-vdW-DF2, so their agreement shows little, and RPBE has no dispersion, so it binds large fragments too weakly. A star marks what is adsorbed. Each fragment is alone in its cell on a clean face, where a film that grows is crowded and rough. Energies are electronic, with no zero-point energy unless they say so. The slab is Al64Cu32, with its lowest 40 atoms held, in a cell of 1.88 nm² by 25 Å, with a dipole correction. Its k-mesh is 2×2 shifted for structures and 2×2 shifted for energies, which are extrapolated from a Gaussian smearing of 0.2 eV. Each energy had a search for lower electronic states. rev-vdW-DF2's also tested for a magnet, and the other methods have spin only where it found one. Wavenumbers are with the slab held still, so by the reduced mass the stretch of a bond to one of its atoms is too low, by up to about half where that atom is much the lighter. Reactants and products are each at their lowest found, and apart, from runs that aren't among those timed here. Atoms count as bonded within 1.22 times the sum of their covalent radii plus 0.1 Å, and hollows of different stacking aren't told apart.", "search": "The learned potential PET-MAD began 32 scans, and refined the lowest, which it also tried at 24 other places. Another learned potential climbed from 32 copies of the lowest tops. DFT tried 2 of the lowest paths, and a lower one may exist. Moves between sites and conformers are taken to be faster than the step. One calculator jumped between all these structures, which is the likely cause of any warning on its trajectory's energy.", "known_errors": ["Against 15 barriers of small molecules on Ru, Rh, Ir and NiAl, derived from measurements (three are those of functionals that match molecular beams, one of them RPBE), the mean absolute error was 0.41 eV (46% of the mean size) in rev-vdW-DF2, 0.50 (55%) in r²SCAN+rVV10, 0.35 (39%) in optB88-vdW and 0.16 (18%) in RPBE. On average rev-vdW-DF2 put the 7 from the gas 0.56 eV (77%) too low, the 5 splittings on the surface 0.29 eV (31%) too low and the 3 recombinations 0.28 eV (22%) too high. In rev-vdW-DF2, 29 differences between them of over 0.2 eV (0.87 on average) were 58% off, and 86% had the right sign. So rev-vdW-DF2 missed our pass mark (0.2 eV and 25%, with differences under 50% off and 85% right in sign). RPBE met it. Trends between faces are barely tested. No measured case had a halogen, a precursor or a large ligand, or was on Mo or a silicide.", "In all 26 whole reactions that were checked against tabulated enthalpies (of metal halides, carbonyls and RuO₄), all four methods put the way from the gaseous precursor to the film too far uphill, by a mean 1.6 to 1.9 eV a molecule (47% to 57% of the mean size). Their spread doesn't show this error, and how it's shared among the steps is unknown.", "A random 162 steps were searched again on PET-MAD alone, about three times as hard and from another seed. In rev-vdW-DF2 its top was over 0.1 eV lower (about 14% of a typical barrier) in 24, and that much higher in 11. Only 10 of the lower ones were converged saddles that lead to the products, and those were at most 0.5 eV lower.", "As a test of the program alone, VASP made r²SCAN+rVV10 single points on the same structures for 1099 steps of smaller fragments without spin. Its barriers differed from our DFT code's by a mean 0.004 eV (0.6% of their mean size), and by at most 0.03."], "outcome": "The top is a saddle that was converged on DFT's forces, with a negative curvature along its mode. DFT relaxations from its two sides gave the structures before and after it. Those could stop at 0.05 eV/Å, so either may be a shelf and no true minimum.", "top_above_the_reactants_eV": {"rev-vdW-DF2": 1.44, "r²SCAN+rVV10": 1.43, "optB88-vdW": 1.53, "RPBE": 1.34, "range": "0.19 eV, 13% of their mean size (0.10 eV without RPBE)"}, "reaction_energy_eV": {"rev-vdW-DF2": 0.92, "r²SCAN+rVV10": 0.83, "optB88-vdW": 1.04, "RPBE": 1.12, "range": "0.29 eV, 30% of their mean size (0.21 eV without RPBE)", "signs": "agree"}, "rates": {"about": "By transition-state theory, at kT/h over the highest in free energy of the top and the two sides, with no tunnelling, diffusion or count of equivalent paths. Where two fragments meet, a constant is per site, and is to be multiplied by both coverages. The adsorbate's atoms vibrate harmonically on a rigid slab, with imaginary modes and those under 50 cm⁻¹ raised to that, which understates the entropy of what is loosely bound.", "°C": [200, 300, 400], "forward": {"rev-vdW-DF2_zero_point_change_to_the_top_eV": -0.07, "rev-vdW-DF2_prefactor_over_the_top_at_300_°C_per_s": "2.4e+13", "log10_rate_constant_per_s": {"rev-vdW-DF2": [-1.3, 1.3, 3.2], "r²SCAN+rVV10": [-1.2, 1.4, 3.2], "optB88-vdW": [-2.2, 0.6, 2.5], "RPBE": [-0.2, 2.2, 3.9], "range": [2.0, 1.6, 1.4], "range_without_RPBE": [1.0, 0.8, 0.7]}}, "backward": {"rev-vdW-DF2_zero_point_change_to_the_top_eV": 0.0, "rev-vdW-DF2_prefactor_over_the_top_at_300_°C_per_s": "1.4e+13", "log10_rate_constant_per_s": {"rev-vdW-DF2": [7.6, 8.6, 9.3], "r²SCAN+rVV10": [6.7, 7.8, 8.6], "optB88-vdW": [8.0, 8.9, 9.6], "RPBE": [10.8, 11.3, 11.6], "range": [4.1, 3.5, 3.0], "range_without_RPBE": [1.3, 1.1, 1.0]}}}, "in_rev-vdW-DF2": {"apart": {"AlH(hfac)*": "Al to 2 Al and 1 Cu; O to 1 Al (×2); C to 1 Al", "AlH*": "Al to 5 Al and 1 Cu", "hfac*": "O to 1 Al; C to 1 Cu; C to 1 Al; O to 2 Al; F to 1 Al"}, "along_the_path": {"before": {"eV_against_the_top_on_the_structures_mesh": -1.32, "parting_Al1–O8_Å": 1.85, "bonded": "Al to 2 Al and 1 Cu; O to 1 Al (×2); C to 1 Cu; C to 1 Al"}, "top": {"eV_against_the_top_on_the_structures_mesh": 0.0, "parting_Al1–O8_Å": 2.72, "bonded": "Al to 3 Al and 1 Cu; O to 1 Al (×2); C to 1 Al"}, "after": {"eV_against_the_top_on_the_structures_mesh": -0.05, "parting_Al1–O8_Å": 3.33, "bonded": "Al to 5 Al and 1 Cu; O to 1 Al; C to 1 Al; O to 1 Al and 1 Cu"}}, "at_the_top": {"bonds_to_the_slab_Å": {"Al1–Cu(s)": [2.49], "Al1–Al(s)": [2.72, 2.89, 2.91], "O3–Al(s)": [1.76], "C7–Al(s)": [2.14], "O8–Al(s)": [1.84]}, "own_bonds_Å": {"Al1–H2": 1.6, "O3–C4": 1.33, "C4–C5": 1.35, "C5–C7": 1.48, "C7–O8": 1.43, "C7–C9": 1.54, "C9–F10": 1.35, "C9–F11": 1.37, "C9–F12": 1.36, "C4–C13": 1.52, "C13–F14": 1.36, "C13–F15": 1.36, "C13–F16": 1.35}, "bader_charge_e": -1.74, "bader_charges_e": {"Al1": 1.29, "O3": -1.36, "C4": 0.62, "C5": -0.04, "C7": 0.02, "O8": -1.3, "C9": 1.71, "F10": -0.62, "F11": -0.65, "F12": -0.64, "C13": 1.72, "F14": -0.62, "F15": -0.65, "F16": -0.64}, "work_function_eV": {"clean": 4.58, "with_it": 5.06}, "d_band_centre_of_the_bonded_atoms_when_clean_eV": -3.3, "largest_move_of_a_slab_atom_Å": 0.51, "wavenumbers_cm-1": "30 44 47 49 52 61 71 101 127 146 172 190 207 221 236 284 304 312 338 364 379 417 470 483 496 508 557 600 611 652 681 729 769 834 849 939 1019 1050 1074 1081 1109 1150 1157 1234 1357 1606 1832 3087", "structure_Å": "Al1 0.00 0.00 1.29; H2 0.02 -0.01 2.89; O3 1.81 -3.42 1.59; C4 1.07 -4.35 2.21; C5 -0.27 -4.52 2.19; H6 -0.63 -5.35 2.80; C7 -1.37 -3.74 1.58; O8 -1.07 -2.48 0.98; C9 -2.39 -3.47 2.70; F10 -1.84 -2.81 3.75; F11 -3.43 -2.69 2.28; F12 -2.93 -4.62 3.17; C13 1.91 -5.20 3.15; F14 2.26 -4.49 4.26; F15 3.08 -5.59 2.57; F16 1.28 -6.32 3.57; Al(s) -0.26 -2.14 -0.63; Cu(s) 1.79 -0.63 -0.32; Al(s) 1.84 1.84 -0.01; Al(s) -2.34 0.38 -0.04; Al(s) 2.35 -2.98 -0.02; Al(s) -2.35 -4.79 -0.01"}}, "notes": ["Whatever has over nine atoms other than H is in a wider cell than the rest. Each energy is taken against its own cell's clean slab."], "doubts": ["Some of these results are doubtful; see the notes after them."], "notes_on_the_results": {"doubts": ["hfac* moves an atom of the slab by 0.81 Å, so it doesn't simply lie on the face as that was cut.", "On a rigid slab the saddle has no imaginary mode, so its lowest one is left out of the rates."]}, "run_times": ["a search for a fragment's poses with the learned potential PET-MAD (112 atoms): 831 s on 16 vCPUs (AMD EPYC).", "a search for a step's saddles with the learned potential PET-MAD (112 atoms): 2,535 s on 16 vCPUs (AMD EPYC).", "rev-vdW-DF2 search for a saddle and its ends in our DFT code, with the learned potential PET-MAD choosing the steps, 2 runs (112 atoms): 1,107 to 1,135 s each on 16 vCPUs (AMD EPYC, Intel Xeon).", "rev-vdW-DF2 relaxation of a slab in our DFT code (96 atoms): 142 s on 16 vCPUs (Intel Xeon).", "rev-vdW-DF2 single point on a slab in our DFT code, with a search for lower electronic states, 3 runs (96 to 112 atoms): 40 to 268 s each on 16 vCPUs (Intel Xeon).", "r²SCAN+rVV10 single point on a slab in our DFT code, with a search for lower electronic states, 2 runs (96 to 112 atoms): 136 to 144 s each on 16 vCPUs (AMD EPYC, Intel Xeon).", "optB88-vdW single point on a slab in our DFT code, with a search for lower electronic states, 2 runs (96 to 112 atoms): 31 to 147 s each on 16 vCPUs (AMD EPYC, Intel Xeon).", "RPBE single point on a slab in our DFT code, with a search for lower electronic states, 2 runs (96 to 112 atoms): 27 to 87 s each on 16 vCPUs (AMD EPYC).", "searches for saddles and their ends with a learned potential, and not DFT (112 atoms): 59 s on one shared H100.", "rev-vdW-DF2 force constants of an adsorbate by finite differences in our DFT code, 3 runs (112 atoms): 761 to 1,717 s each on 16 vCPUs (AMD EPYC, Intel Xeon)."]}